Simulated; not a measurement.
{"formula": "V2O3(SeO3)2", "space_group": "P2_1/c", "property": "band gap", "method": {"name": "HSE06, without phonons or spin–orbit coupling, but for the values that name the coupling", "program": "dft", "known_error": "In our tests on 25 oxides of early transition metals to which it gave 2 to 4 eV, HSE06 missed the measured gap, mostly an edge of absorption, by 0.4 eV on average, and was usually too wide."}, "values": {"band_gap_eV": 3.21, "gap_type": "direct", "valence_top_at": "Γ", "conduction_bottom_at": "Γ", "least_direct_gap_eV": 3.21, "band_gap_with_spin_orbit_eV": 3.21}, "structure": {"cell": {"a": 8.058, "b": 10.355, "c": 10.423, "beta": 126.72}, "sites": [["V", "4e", 0.0188, 0.1032, 0.2934], ["V", "4e", 0.3721, 0.0312, 0.7167], ["Se", "4e", 0.2445, 0.3366, 0.6329], ["Se", "4e", 0.3166, 0.6559, 0.8764], ["O", "4e", 0.0865, 0.7265, 0.7269], ["O", "4e", 0.1046, 0.5491, 0.3817], ["O", "4e", 0.1381, 0.5444, 0.149], ["O", "4e", 0.223, 0.5298, 0.926], ["O", "4e", 0.2358, 0.186, 0.2903], ["O", "4e", 0.2435, 0.1777, 0.577], ["O", "4e", 0.3682, 0.5747, 0.7641], ["O", "4e", 0.4479, 0.0886, 0.8823], ["O", "4e", 0.4955, 0.6388, 0.2666]], "relaxed_in": "r²SCAN", "starting_structure": "a measured one from the Crystallography Open Database"}, "ground_state": {"method": "r²SCAN", "program": "dft", "energy_above_hull_meV_per_atom": 0, "band_gap_eV": 2.14, "magnetic_order": "none"}, "notes_on_the_results": {"notes": ["Spin–orbit coupling doesn't change the gap in r²SCAN on this structure, and so is taken not to change HSE06's."]}, "run_times": {"this_property": ["HSE06 single point with band energies (52 atoms, 20 k-points, bands at 6 k-points): 97 s on 32 vCPUs (Intel Xeon).", "r²SCAN+SOC single point with band energies (52 atoms, 16 k-points, with a search for the band edges over many further k-points): 65 s on 16 vCPUs (AMD EPYC).", "Together these used 69 vCPU-minutes.", "Of these, the runs added for a study of the band edges with spin–orbit coupling (methods run: r²SCAN+SOC) used 17 vCPU-minutes.", "A calculation may also rest on runs that weren't added for it."]}}